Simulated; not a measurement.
{"formula": "MnNiRuSn", "space_group": "F-43m", "property": "magnetic ground state among collinear orders", "method": {"name": "r²SCAN", "program": "dft", "known_error": "On metals of V to Ni other than oxides and halides in our tests, it told rightly whether a magnet has a net moment or is an antiferromagnet in 82 of 96, made strong magnets' net moments 14% too large on average, and gave moments to 13 of 22 that have no magnetic order. Its competing phases and elements may have used any of our builds. Put on one zero, their energies agreed within 0.13 meV per atom in nine of ten, but about one magnetic run in fifty ended in another state."}, "notes": ["The moments are spins alone, and a site's is that within a sphere whose radius is about 0.4 of its atom's shortest bond.", "The values with spin–orbit coupling rest on a further run, with no atom moved and the spins started along c. All the others leave it out.", "The polarisation is averaged over about 0.1 eV.", "Moments that are too large can reverse the polarisation's sign, as they do in iron.", "In our tests r²SCAN made most magnetic metals' net moments too large, a few by over half. A weak moment can be several times too large, and even a large one may not be real."], "caution": "Some of these results are doubtful; see the notes after them.", "values": {"magnetic_order": "ferromagnetic", "kind_of_order_is_decided_in_this_method": true, "net_moment_μB_per_formula_unit": 5.02, "magnetisation_T": 1.01, "site_moments_μB": {"Mn": 3.81, "Ni": 0.71, "Ru": 0.52}, "spin_polarisation_at_fermi_level_percent": 89, "with_spin_orbit": {"sizes_of_spin_moments_μB": {"Mn": 3.81, "Ni": 0.71, "Ru": 0.51}, "net_spin_moment_μB_per_formula_unit": 5.01}, "without_it_on_the_same_k_points": {"sizes_of_spin_moments_μB": {"Mn": 3.81, "Ni": 0.71, "Ru": 0.52}, "net_spin_moment_μB_per_formula_unit": 5.02}, "list_of_orders": [{"order": "parallel spins", "energy_meV_per_magnetic_atom": 0}, {"order": "spins opposed in 2/3 of the Mn–Mn pairs at 4.35 Å and none at 6.15 Å", "energy_meV_per_magnetic_atom": 64}, {"order": "spins opposed in 1/4 of the Mn–Mn pairs at 4.35 Å and half at 6.15 Å", "energy_meV_per_magnetic_atom": 68}, {"order": "spins opposed in 2/3 of the Mn–Mn pairs at 4.35 Å and 1/3 at 6.15 Å", "energy_meV_per_magnetic_atom": 69}]}, "measured": ["Measured on NiRuMnSn (alloy, L2_1-type with Ni/Ru disorder on 4c/4d, Fm-3m): ordered moment 1.69 μB (for Mn, 1.5 K, powder neutron diffraction).", "Measured on NiRuMnSn (alloy, L2_1-type with Ni/Ru disorder on 4c/4d, Fm-3m): saturation moment per atom 0.4425 μB (3 K, SQUID magnetisation)."], "structure": {"cell": {"a": 6.149}, "sites": [["Mn", "4a", 0, 0, 0], ["Ni", "4c", 0.25, 0.25, 0.25], ["Ru", "4d", 0.75, 0.75, 0.75], ["Sn", "4b", 0.5, 0.5, 0.5]], "relaxed_in": "r²SCAN", "starting_structure": "a calculated one from the Open Quantum Materials Database"}, "ground_state": {"method": "r²SCAN", "program": "dft", "energy_above_hull_meV_per_atom": 23}, "notes_on_the_results": {"notes": ["By their coarse meshes of k-points, the list's energies can be several meV off.", "This is the lowest state found from six collinear starts. The list's distances and energies, per Mn or Ni atom, are from rougher runs with fewer k-points, on the structure relaxed from parallel spins. One opposed order ends in a cell of another shape, which differs from this one by a strain of up to 9%, and lies 30 meV per Mn or Ni atom above this state. That isn't a coupling of the spins. The list leaves out further states, from +83 up."]}}